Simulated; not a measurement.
{"formula": "Sr3Ge2B6O16", "space_group": "P-1", "property": "point defect", "of": {"defect": "La on Sr's site", "site": ["Sr", "2i", 0.0967, 0.593, 0.7575]}, "method": {"name": "r²SCAN supercell at one k-point, searched from several starting structures in PBEsol, corrected for its size, and set against HSE06's band edges", "program": "VASP 6.6.1, with our DFT code for the band edges and the permittivity, and pydefect 0.10.1 for the correction"}, "notes": ["Charges from +1 to −1 were calculated, in a supercell of 108 atoms whose images lie 10.2 Å apart. There, at one mean-value k-point, away from Γ, VASP relaxed twelve defect structures with PBEsol, and then, with r²SCAN, the best at each charge that the defect held. A relaxation stops, often at its first step in the second functional, once it is predicted to gain under 4 meV more in the first or 8 meV in the second, and that gain is counted. One that runs out of steps may have up to 50 meV left. The size correction (after Kumagai and Oba) uses a static permittivity of 7.4 to 9.2 by axis. Of two sites it is on the one that is lowest at a charge of +1, by 0.16 eV in PBEsol. Its other charges were started only there, and on another site its levels may differ.", "This La has its usual valence at a charge of +1, so at −1 the last electrons may be trapped on the host's atoms beside it. Only the nearest neighbours are listed, so longer bonds may be left out.", "The remaining notes are on the crystal's structure and ground state.", "The gap in r²SCAN is typically 20 to 30% too narrow, by our tests."], "caution": "Some of these results are doubtful; see the notes after them.", "structure": {"cell": {"a": 5.005, "b": 7.343, "c": 8.483, "alpha": 76.49, "beta": 77.2, "gamma": 89.74}, "sites": [["Sr", "1a", 0, 0, 0], ["Sr", "2i", 0.0967, 0.593, 0.7575], ["Ge", "2i", 0.2991, 0.1856, 0.553], ["B", "2i", 0.2707, 0.7422, 0.3042], ["B", "2i", 0.46, 0.3117, 0.9606], ["B", "2i", 0.4611, 0.0903, 0.2409], ["O", "2i", 0.0293, 0.3074, 0.6406], ["O", "2i", 0.1869, 0.3216, 0.9883], ["O", "2i", 0.266, 0.1827, 0.3535], ["O", "2i", 0.2935, 0.9639, 0.6885], ["O", "2i", 0.3312, 0.9347, 0.2043], ["O", "2i", 0.3748, 0.6112, 0.1974], ["O", "2i", 0.3871, 0.704, 0.454], ["O", "2i", 0.409, 0.7719, 0.9147]], "relaxed_in": "r²SCAN", "starting_structure": "a measured one from the Crystallography Open Database"}, "values": {"stable_charges": null, "transition_levels": null, "formation_energy_with_fermi_level_at_valence_band_top_eV": null, "formation_energy_with_fermi_level_in_mid_gap_eV": null}, "ground_state": {"method": "r²SCAN", "program": "our DFT code", "energy_above_hull_meV_per_atom": 0, "magnetic_order": "none"}, "notes_on_the_results": {"notes": ["The band edges are HSE06's, by our DFT code, 6.6 eV apart. Aligned by the mean electrostatic potential, HSE06's valence-band top lies 0.87 eV below r²SCAN's, and its conduction-band bottom 0.36 eV above r²SCAN's, whose gap is 5.38 eV with the supercell's settings. Unless it is said below, a deep level stays put while those edges move, so its depth changes by that edge's shift.", "The defect's levels aren't settled, since at a charge of 0 a run didn't finish or didn't settle.", "The study goes on without counting those runs of the defect, so none of the numbers below is settled. As the Fermi level rises through the gap, the defect's charge goes from +1 to −1. (+1/−1) lies 4.80 eV above the valence-band top and 1.81 eV below the conduction-band bottom. It takes more than one electron at once, but there the charge 0 lies 0.01 eV higher with its electron self-trapped (and its self-interaction taken out), so near that a negative U isn't shown. A missing state could only deepen the donor level.", "At a charge of +1, it has 8 O at 2.41 to 2.74 Å, where Sr had 8 O at 2.52 to 2.79 Å. At a charge of −1, it has 9 O at 2.38 to 2.91 Å, where Sr had 8 O at 2.52 to 2.79 Å, and lies 0.3 Å off the site.", "Formation energy, not settled: 0.11 eV with the Fermi level in mid-gap (−3.19 eV at the valence-band top and −0.20 eV at the conduction-band bottom), under the conditions of growth that favour the defect most, with chemical potentials, counted from the elements at 0 K, of −5.93 eV for La and −4.50 eV for Sr, in equilibrium with elemental Ge, solid SrB₄O₇ from the Materials Project, solid LaBO₃ from the Materials Project and solid LaGeBO₅ from the Materials Project. Where the energy is below zero, the defect would form until it had moved the Fermi level.", "At a charge of 0 the defect can capture a hole from the valence-band top, which frees 4.81 eV. Its luminescence isn't settled, since its levels aren't, so these numbers are only for information. The atoms then move, by 4.7 amu^½ Å in mass-weighted distance, and give 2.37 eV to phonons, so the emission peaks at 2.44 eV. Of that relaxation, 0.36 eV is the correction for the cell's size, mostly for the ions' polarisation beyond it. The motion and its forces are only those within the cell. By the forces that set off that motion, the phonons' mean energy is 64 meV, and so the Huang–Rhys factor is 37. That makes the band 0.92 eV wide at half its height in the cold, and 1.00 eV at 300 K. The two states' parabolas cross 0.63 eV up, which is the classical barrier to capture without light. Any error in HSE06's gap passes into these energies. This capture is at the level (+1/0), 4.81 eV above the valence-band top and 1.80 eV below the conduction-band bottom. That isn't among the levels above, since the state at a charge of 0 misses being stable by 0.01 eV where it comes nearest. In that state the electron traps itself. 36% of its orbital is on one Ge, with 49% in all on three O nearby. The Ge's 4 bonds to O, of 1.75 to 1.78 Å, lengthen by between 0.08 and 0.20 Å. The Ge moves 0.33 Å relative to those neighbours.", "At a charge of 0 at least one starting structure didn't settle, or rearranged the whole cell, and is left out. Where La has a partly filled d or f shell, its levels are less sure, since r²SCAN misplaces such a shell."], "on_the_method": {"known_error": "Twenty donors' levels were 0.15 eV from measured ones on average, but the seven deeper than 0.1 eV were 0.4 off and the worst 1.4; formation energies were 0.5 eV off for Schottky and Frenkel pairs, nearly all in halides, and a like calculation of neutral oxygen vacancies was 0.8 eV off."}}, "run_times": {"this_property": ["Our DFT code, r²SCAN single point (27 atoms, 36 k-points): 20 s on 4 vCPUs (Intel Xeon).", "Our DFT code, HSE06 single point with band energies (27 atoms, 24 k-points, bands at 1 k-point): 2.9 min on 16 vCPUs (Intel Xeon).", "Our DFT code, r²SCAN single point with band energies (27 atoms, 72 k-points, bands at 4 k-points): 16 s on 16 vCPUs (Intel Xeon).", "Our DFT code, r²SCAN DFPT Γ-point phonons, permittivity and Born charges with their ground state (27 atoms, 36 k-points, further k-points of its own for the field's response): 73 s on 16 vCPUs (AMD EPYC).", "pydefect, finite-size charge corrections, 17 runs: 2 to 5 s each on 4 vCPUs, summing to 48 s.", "Its runs, timed or not, include those on the perfect crystal, and any on an element, but not those behind its hull of competing phases."]}}